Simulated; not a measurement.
{"formula": "CsUOSe2", "space_group": "P2_1/m", "property": "relaxed structure and formation energy", "method": {"name": "r²SCAN+rVV10", "program": "dft", "known_error": "On compounds of Pa to Cm in our tests, with or without rVV10, it missed over 50 measured formation enthalpies by 0.07 to 0.08 eV per atom and 147 volumes by 2.2% on average. Its competing phases and elements may have used any of our builds. Put on one zero, their energies agreed within 0.13 meV per atom in nine of ten, but about one magnetic run in fifty ended in another state."}, "notes": ["A learned potential took the relaxation's first steps, and DFT finished it. No distortion of lower symmetry was looked for, except any that an order of spins or orbitals brings, so the crystal may be unstable against one.", "The values with spin–orbit coupling rest on a further run, with no atom moved and the spins started along c. All the others leave it out. With Pa to Cm we haven't tested the coupling's effect on the formation energy against measurement, and it can differ much between functionals and between programs.", "The hull is built from a list of measured and predicted phases of these elements, in the same method. Most of those were relaxed by a learned potential and then loosely by DFT, which in a few left the potential's cell as it was.", "In our tests the cohesive energies of Th to Cm missed by up to 1 eV per atom.", "A label such as Se1 counts that element's sites, in the structure's order.", "Our list of phases has no other structure of this formula, so none was compared.", "A partly filled 5f shell has several states in r²SCAN, and a calculation can end in one that is up to 0.1 eV per atom above the lowest, with another gap and another ranking of the magnetic orders.", "The moments on uranium are the spins alone, without the orbital moment, which opposes the spin and is usually as large or larger. The real moments on uranium, and their order, may be quite different, or they may vanish.", "Uranium has no stable isotope, so this crystal is radioactive.", "Its gap is called direct or indirect in the zone of the magnetic cell, which is twice as large as the crystal's primitive cell and folds its bands. r²SCAN puts the filled 5f levels of uranium too high and the empty ones too low, so the real gap may be much wider than r²SCAN's.", "With spin–orbit coupling a gap in r²SCAN+rVV10 is usually too narrow, so it needn't be nearer the real one than the gap without.", "r²SCAN+rVV10 can choose the wrong magnetic order, or give one to a crystal that really has none."], "values": {"formation_energy_eV_per_atom": -2.035, "energy_above_hull_meV_per_atom": 64, "cohesive_energy_eV_per_atom": 5.04, "band_gap_eV": 1.04, "gap_is_direct": true, "least_direct_gap_eV": 1.04, "density_g_per_cm3": 5.8, "volume_Å3_per_atom": 31.19, "magnetic_order": "antiferromagnetic", "kind_of_order_is_decided_in_this_method": true, "net_moment_μB_per_formula_unit": 0.0, "formation_energy_with_spin_orbit_eV_per_atom": -2.052, "band_gap_with_spin_orbit_eV": 0.8, "dimensions_of_bonding": 3, "is_polar": false, "nearest_neighbours_Å": {"U–O": 1.83, "U–Se": 2.8, "Cs–O": 2.96}, "neighbours": {"Cs": "2 O at 2.96 Å (93° apart) and 5 Se (2 at 3.72, 1 at 3.73 and 2 at 3.76 Å) [1 more Se at 4.23 Å]", "U": "1 O at 1.83 Å and 5 Se (2 at 2.80, 1 at 2.85 and 2 at 2.91 Å) [UOSe₅ octahedron, uneven bonds, angles 83 to 99°]", "O": "1 U at 1.83 Å and 2 Cs at 2.96 Å", "Se1": "2 U at 2.80 Å (99° apart) and 3 Cs (2 at 3.72 and 1 at 3.73 Å)", "Se2": "3 U (1 at 2.85 and 2 at 2.91 Å) and 2 Cs at 3.76 Å"}, "lowest_mixture_of_other_formulas": [{"formula": "UOSe", "space_group": "P4/nmm", "share_of_atoms": 0.429, "formation_energy_eV_per_atom": -2.705, "structure_is_from": "the Materials Project"}, {"formula": "Cs3USe4", "space_group": "P2/c", "share_of_atoms": 0.229, "formation_energy_eV_per_atom": -1.49, "structure_is_by_analogy": true}, {"formula": "Cs2UO2Se2", "space_group": "C2/m", "share_of_atoms": 0.2, "formation_energy_eV_per_atom": -2.275, "structure_is_by_analogy": true}, {"formula": "Cs2Se3", "space_group": "Cmc2_1", "share_of_atoms": 0.143, "formation_energy_eV_per_atom": -1.013, "structure_is_from": "the Materials Project"}], "energy_above_that_mixture_meV_per_atom": 64}, "structure": {"cell": {"a": 7.938, "b": 4.278, "c": 9.516, "beta": 105.15}, "sites": [["Cs", "2e", 0.1868, 0.25, 0.3202], ["U", "2e", 0.3129, 0.25, 0.8342], ["O", "2e", 0.074, 0.25, 0.7833], ["Se", "2e", 0.665, 0.25, 0.3505], ["Se", "2e", 0.681, 0.25, 0.9574]], "relaxed_in": "r²SCAN+rVV10", "before_relaxation": {"source": "a calculated one from the Alexandria database", "space_group": "P2_1/m", "cell": {"a": 8.289, "b": 4.285, "c": 9.757, "beta": 107.05}, "sites": [["Cs", "2e", 0.1867, 0.25, 0.3141], ["U", "2e", 0.3172, 0.25, 0.8317], ["O", "2e", 0.0822, 0.25, 0.7758], ["Se", "2e", 0.6584, 0.25, 0.3479], ["Se", "2e", 0.6742, 0.25, 0.9627]]}}, "notes_on_the_results": {"notes": ["Through its 1 O and 5 Se, U shares edges with 4 U. That count leaves out Cs.", "The formation energy is relative to bcc Cs, α-U, O₂ molecules and trigonal Se."]}, "run_times": {"relaxation_and_ground_state": ["The learned potential PET-OMat, first guess at the structure, which DFT may not use (10 atoms): 6 s on 4 vCPUs (Intel Xeon).", "r²SCAN+rVV10 single point, 6 runs (10 atoms): from 14 s (36 k-points, light settings) to 40 s (32 k-points, spin-polarised) on 4 vCPUs (Intel Xeon), summing to 2.9 min.", "r²SCAN+rVV10 single point, 10 runs (spin-polarised): from 10 s (20 atoms, 24 k-points, light settings) to 58 s (20 atoms, 60 k-points) on 16 vCPUs, summing to 3.2 min.", "r²SCAN+rVV10 relaxation (10 atoms, 60 k-points, spin-polarised, 15 steps): 4.8 min on 16 vCPUs (Intel Xeon).", "r²SCAN+rVV10 single point with band energies, 3 runs (20 atoms, spin-polarised): from 24 s (12 k-points, bands at 13 k-points) to 3.0 min (60 k-points, bands at 96 k-points) on 16 vCPUs (Intel Xeon), summing to 4.8 min.", "r²SCAN+rVV10+SOC single point with band energies, 2 runs (20 atoms, 12 k-points): 46 s (with a search for the band edges over many further k-points) and 72 s (bands at 13 k-points) on 16 vCPUs (Intel Xeon).", "Together these used 4.1 vCPU-hours."]}}